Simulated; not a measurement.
{"film": "amorphous In₂O₃", "defect": "an oxygen vacancy", "method": "Plane-wave PAW DFT in VASP 6.6.1, with the potentials In_d, Ga_d_GW, Zn, O and H, at 450 eV, in a periodic amorphous cell of about 72 metal atoms, made self-consistent at the one k-point (¼, ¼, ¼). Each run begins with a rough one in PBEsol, which in a charged cell gives a BRMIX warning, as it starts from neutral atoms. Every run is a single point at a structure that r²SCAN relaxed in our DFT code, in a cell that a learned potential had quenched. A defect's structure is a minimum from a search about one site. It needn't be the lowest there, nor its charge the stable one. The cell has one defect for about 100 O, and a uniform background cancels any charge. Its O are matched to the perfect film's by the least movement, which also names any vacant site, and a distance from the defect is from the nearest of that site and its H. r²SCAN and LAK are meta-GGAs, and HSE06 is a screened hybrid. A shift is a core electron's binding energy, as XPS sees it, less its element's mean in the perfect cell. An initial-state shift has no hole, and is that of the depth of r²SCAN's 1s level, for the metals too. A shift with the hole comes from the cost in total energy of taking an electron from one atom's O 1s, In 3d, Ga 2p or Zn 2p shell and out of the cell, while the valence electrons relax, without spin, and the atoms and the other core electrons are held. That cost less the 1s level's depth is set against its mean over eight O, or two atoms of that metal, drawn at random from the perfect cell, and the difference is added to the initial-state shift. A defect's cell is aligned with the perfect one on the levels of the half of the atoms that lie furthest from the defect. The atoms described are any hydroxyl's O, the nearest metal to any H on metal and, where electrons are trapped, the nearby metal or pair of metals whose spheres gain most s electrons in r²SCAN. Beside an H, those must also match the metals that hold the electrons in our DFT code. If that leaves no O or no metal, the most changed one is added, which is that within 4 Å whose 1s level the defect moves most, up or down. In, Ga and Zn count as bonded to O within 2.65, 2.35 and 2.5 Å, and to H within 2.45, 2.2 and 2.25, and H to O within 1.3.", "film's_making": "The film is modelled by 7 cubic, periodic and stoichiometric cells of 180 atoms, with no surface and no hydrogen of their own. A learned potential cooled each from a melt, at 30 K/ps from 1,900 to 700 K, at no pressure. Most compositions were cooled more slowly, but those like this one then tend to crystallise. 5 more of this film's cells were dropped for beginning to crystallise. r²SCAN relaxed the cells to zero pressure, though a cube keeps a shear stress of about 1 GPa, and aged them: it put a vacancy (neutral, and +2) or a proton at each O, or a hydride beside each metal atom, relaxed, undid that and relaxed again, and kept any form that was over 0.04 eV lower with no O–O or metal–metal bond. A wider search can still find lower ones. A sputtered or ALD film isn't made so, and its structure may differ.", "known_errors": "An initial-state shift can have the wrong sign beside a defect: in our first 450 or so defects, r²SCAN's hole added 0.4 to 1.0 eV at a hydroxyl, and took 0.3 to 1.0 eV from a metal with trapped electrons, 0.2 ± 0.1 from a hydride's metal and 0.1 ± 0.2 from an O beside a vacancy. Beside a charged defect that was alone, with no free carriers, the shifts would be roughly 0.2 eV higher for each positive charge and lower for each negative one, which can be 100% of them, and that isn't added. The few drawn atoms leave the zero of the shifts with a hole unsure by about 0.04 eV, or 8% of a shift of 0.5 eV. In five defects' cells, a cutoff of 600 eV or four k-points moved r²SCAN's shifts by at most 0.01 eV, or 2% of their mean size. Between gases, such shifts were within about 5% of those of PySCF with all electrons, though each metal had only two or three gases. No larger cell was tried, and no second code has repeated a film.", "lab_check": "Against hydroxyls' measured O 1s shifts in eight crystalline hydroxides and oxyhydroxides, r²SCAN's were 14% (0.16 eV) off on average, mostly too small, which passes our bar of 25%. LAK's and HSE06's were 12% off. In amorphous InGaZnO₄, ZnGa₂O₄ and ZnAl₂O₄, seven separations of O 1s from a metal's line, less the same in that metal's own oxide, were 92% (0.23 eV) off in r²SCAN, which misses that bar, though the sources themselves scatter by 0.1 to 0.3 eV. The shifts of metal–metal bonds in GaSe and InSe had the right sign and were 33% too small, but are too few for a test. No shift at a vacancy or a hydride was checked.", "series": "XPS shifts: oxygen vacancies in amorphous In₂O₃", "cell": {"name": "cell 1, site 159", "atoms_with_no_defect": "In72 O108", "side_Å": 13.46, "film's_density_g/cm³": 6.77}, "charge": "+2", "metals_about_the_vacant_site_in_the_perfect_film": "In4", "atoms_within_4_Å_of_the_defect_or_described_below,_by_their_numbers_in_this_cell,_xyz_in_Å": "the vacant site: 0.00 0.00 0.00; In 52: 1.69 -0.16 1.87; In 32: -1.28 -2.05 -0.95; O 117: -2.49 -0.64 0.33; In 8: -2.20 1.08 -0.99; O 110: -1.38 -0.30 -2.25; O 85: 1.98 1.64 0.90; O 88: -0.91 2.58 -0.22; In 59: 1.16 2.47 -0.76; O 114: -0.62 -2.76 0.82; O 116: 2.29 -0.78 -1.72; O 122: -0.03 -0.75 3.01; In 34: -1.80 -1.67 2.20; O 136: 2.41 -1.94 1.22; O 83: 1.16 1.77 -2.72; O 140: -1.96 1.88 2.55; O 164: -0.11 -2.95 -2.42; In 17: -0.47 0.93 -3.74", "atoms": [{"line": "O 1s of atom 114", "is": "the most changed O within 4 Å", "neighbours_(and_how_many_O_each_metal_has)": "In at 2.01 Å (5 O), In at 2.06 Å (5 O), In at 2.12 Å (6 O)", "from_the_defect_Å": 2.94, "in_the_perfect_film": "In at 2.05 Å (6 O), In at 2.07 Å (5 O), In at 2.11 Å (6 O)", "moved_from_there_Å": 0.3, "initial-state_shift_in_r²SCAN_eV": -0.04, "of_which_the_change_from_the_perfect_film_eV": 0.45, "shift_with_the_hole_eV": {"r²SCAN": 0.12, "LAK": 0.14, "HSE06": 0.12}}, {"line": "In 3d of atom 8", "is": "the most changed metal within 4 Å", "neighbours": "O at 2.04, 2.06, 2.12, 2.19 and 2.43 Å; nearest metal In at 3.13 Å", "from_the_defect_Å": 2.64, "in_the_perfect_film": "O at 2.10, 2.12, 2.15, 2.23, 2.27 and 2.29 Å; nearest metal In at 2.90 Å", "moved_from_there_Å": 0.94, "initial-state_shift_in_r²SCAN_eV": 0.49, "of_which_the_change_from_the_perfect_film_eV": 0.57, "shift_with_the_hole_eV": {"r²SCAN": 0.45, "LAK": 0.47, "HSE06": 0.47}}], "other_atoms_within_4_Å": {"columns": "the atom (and its neighbours), its distance from the defect in Å, its initial-state shift in r²SCAN, and the change in that from the perfect film, in eV", "rows": ["In 52 (4 O, was 5 O) 2.53 0.24 0.50", "In 32 (5 O, was 6 O) 2.59 -0.11 0.08", "O 117 (In4) 2.59 0.31 0.06", "O 110 (In4) 2.66 0.26 0.22", "O 85 (In3) 2.72 0.26 0.37", "O 88 (In4) 2.75 0.42 0.18", "In 59 (5 O) 2.83 0.28 0.07", "O 116 (In3) 2.97 -0.27 0.13", "O 122 (In4) 3.10 0.55 0.28", "In 34 (6 O) 3.30 -0.11 0.15", "O 136 (In3) 3.33 0.17 0.26", "O 83 (In3) 3.45 -0.01 0.04", "O 140 (In3, was In4) 3.72 -0.46 -0.32", "O 164 (In3) 3.82 -0.46 -0.14", "In 17 (6 O) 3.89 -0.34 -0.19"]}, "initial-state_shifts_in_r²SCAN_of_the_cell's_107_O": {"mean_change_from_the_perfect_film_of_the_11_within_4_Å_eV": 0.14, "greatest_eV": {"here": 0.67, "at_the_same_sites_in_the_perfect_film": 0.79}, "number_over_+0.8_eV": {"here": 0, "at_the_same_sites_in_the_perfect_film": 0}}, "rough_addition_to_the_shifts_beside_the_defect_if_it_were_alone,_with_no_background_or_free_carriers,_as_a_point_charge_in_the_film's_calculated_static_permittivity_eV": 0.31, "mean_seconds_for_one_hole_on_16_vCPUs,_with_the_last_two_starting_from_r²SCAN's_orbitals": {"the start in PBEsol": 304, "r²SCAN": 384, "LAK": 573, "HSE06": 2822}, "run_times": ["r²SCAN ground state, with core levels and field gradients, in VASP, 2 runs (179 to 180 atoms): 577 to 620 s each on 16 vCPUs (Intel Xeon).", "single points with a core hole in r²SCAN, then LAK, then HSE06, in VASP, 2 runs (179 atoms): 3,702 to 4,469 s each on 16 vCPUs (AMD EPYC).", "LAK ground state, with core levels and field gradients, in VASP (179 atoms): 654 s on 16 vCPUs (Intel Xeon).", "HSE06 ground state, with core levels and field gradients, in VASP (179 atoms): 3,253 s on 16 vCPUs (AMD EPYC)."]}